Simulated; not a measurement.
{"formula": "SrPt3Ge", "space_group": "I4mm", "property": "orbital make-up of the electronic states", "method": {"name": "r²SCAN, with Löwdin's projections of the states", "program": "our DFT code", "known_error": "In our tests on 61 crystals, our DFT code and VASP agreed within 0.05 eV on a centre and 1 point on a share nine times in ten, but another choice of orbitals often changes a share by 10 to 60% of itself, and typically moves a centre by 0.1 eV, or by 0.3 for an early metal's d and 0.7 for a metal's p."}, "notes": ["Our DFT code projects the states on free atoms' orbitals, made orthogonal by Löwdin's method, and our own script averages over energy, so counts and shares are approximate.", "A shell's centre is the mean energy of the middle 80% of its filled states, over all its element's atoms, and its marks are the means around their 10% and 90% points. Its count includes its share of the bonds, so a formally empty shell has one too.", "Energies are from the Fermi level, and states are counted down to −12 eV, or −17 for Ge 4s and Ge 4p. A shell may have gaps between its marks, so its centre is a mean and needn't be a level. Weight in a distant band can pull a mark far out, and the centre too.", "Densities of states are of both spins, and are converged to about 5%, except beside narrow peaks and in dips. Those at the Fermi level are averaged over about 0.1 eV, so beside a steep edge they take in its tail.", "The rest of the states lies in shells that aren't named, such as most elements' outer s, or in no orbital, as between the atoms. Most metals' empty p shells aren't projected on, so their neighbours' counts and shares take in part of that weight.", "The empty d shell of Sr is projected on for the shares, and not for the counts.", "The d shell of Sr is wide enough to take in part of the neighbours' states, so its weight at the Fermi level can be too high.", "These states are calculated without spin–orbit coupling, which would split Pt 5d."], "structure": {"cell": {"a": 4.175, "c": 11.072}, "sites": [["Sr", "2a", 0, 0, 0], ["Pt", "2a", 0, 0, 0.4195], ["Pt", "4b", 0, 0.5, 0.2518], ["Ge", "2a", 0, 0, 0.633]], "relaxed_in": "r²SCAN", "starting_structure": "a calculated one from the Alexandria database"}, "values": {"filled_shells": {"Pt 5d": {"electrons_per_atom": 9.1, "centre_eV": -3.4, "lower_mark_eV": -5.4, "upper_mark_eV": -1.6}, "Ge 4s": {"electrons_per_atom": 1.5, "centre_eV": -9.78, "lower_mark_eV": -10.9, "upper_mark_eV": -3.3}, "Ge 4p": {"electrons_per_atom": 2.9, "centre_eV": -4.43, "lower_mark_eV": -6.4, "upper_mark_eV": -1.2}}, "states_at_the_fermi_level_per_eV_per_atom": 0.27, "mean_states_per_eV_per_atom_in_ranges_from_the_fermi_level": {"−1.5 to 0 eV": 0.44, "−0.3 to 0 eV": 0.18, "0 to 0.3 eV": 0.38, "0 to 1.5 eV": 0.45}, "shares_at_the_fermi_level_percent": {"Pt 5d": 39, "Ge 4p": 28, "Sr 4d": 14, "Ge 4s": 2, "the rest": 17}, "states_at_the_fermi_level_per_eV_per_atom_of_its_element": {"Sr 4d": 0.19, "Pt 5d": 0.17, "Ge 4s": 0.032, "Ge 4p": 0.37}}, "ground_state": {"method": "r²SCAN", "program": "our DFT code", "energy_above_hull_meV_per_atom": 14, "magnetic_order": "none"}, "notes_on_the_results": {"notes": ["Within 1.5 eV of the Fermi level the density of states, per eV and atom and averaged over about 0.1 eV, is highest (1.20) at the lower end of that range. Within 1.5 eV of the Fermi level it is lowest (0.15) at −0.30 eV.", "The remaining notes are on the crystal's structure and ground state.", "The crystal lies 14 meV per atom above another structure of this formula, one built by analogy with a form of SrPt₃P, in space group Cmcm."]}, "run_times": {"this_property": ["Our DFT code, r²SCAN single point with density of states, 2 runs (5 atoms, 9×9×9 k-mesh, 17×17×17 k-mesh for the density of states): 54 to 70 s each on 4 vCPUs (AMD EPYC).", "Of these, the runs added for the analysis of the shells (methods run: r²SCAN) used 4.7 vCPU-minutes.", "Of these, the runs added for the analysis of the Fermi level (methods run: r²SCAN) used 3.6 vCPU-minutes.", "A calculation may also rest on runs that weren't added for it."]}}